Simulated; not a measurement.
{"formula": "CuC3NH4I", "space_group": "P-1", "property": "self-trapping of a carrier as a small polaron", "of": {"carrier": "hole"}, "method": {"name": "r²SCAN+rVV10 supercell at one k-point, searched from several distortions in PBEsol, with the carrier's self-interaction avoided by taking its energy from an orbital of the distorted, neutral cell and its forces from a run with a twentieth of it", "program": "VASP 6.6.1, with our DFT code for the permittivities", "known_error": "In 34 cases in oxides and halides, of which only three were free holes, it agreed with measurement on whether a carrier traps itself."}, "notes": ["A starting distortion around a single atom was calculated for Cu and I, and for no other element.", "Only a few of the crystal's bonds and sites were distorted, so a trap elsewhere isn't ruled out.", "The values leave out spin–orbit coupling.", "The remaining notes are on the crystal's structure and ground state.", "Another structure of this formula may hold other molecules, as an isomer does, and then isn't a form of the same compound.", "r²SCAN binds monovalent Cu in halides too weakly against divalent Cu and the metal, by 0.3 to 0.5 eV for each Cu atom in our tests against measurement. So it makes the real CuCl, CuBr and CuI unstable, and halides with less Cu too stable.", "r²SCAN+rVV10 puts Cu's and Ag's filled d levels too high, so such a compound's gap is typically 0.6 to 1.1 eV too narrow, and can close."], "caution": "The crystal's structure or ground state is in some doubt; see the notes after the results.", "structure": {"cell": {"a": 4.204, "b": 7.983, "c": 8.173, "alpha": 111.43, "beta": 102.87, "gamma": 93.07}, "sites": [["N", "2i", 0.1155, 0.1502, 0.1651], ["H", "2i", 0.1502, -0.0078, 0.7299], ["H", "2i", 0.2705, 0.4176, 0.032], ["H", "2i", 0.3819, 0.6455, 0.8532], ["H", "2i", 0.5077, 0.2731, 0.9037], ["Cu", "2i", 0.2769, 0.3587, 0.404], ["C", "2i", 0.0817, 0.9958, 0.8513], ["C", "2i", 0.1998, 0.1461, 0.0137], ["C", "2i", 0.4131, 0.3055, 0.0239], ["I", "2i", 0.1716, 0.6832, 0.407]], "relaxed_in": "r²SCAN+rVV10", "starting_structure": "a measured one from the Crystallography Open Database"}, "values": {"trapping_energy_eV": 0.0}, "ground_state": {"method": "r²SCAN+rVV10", "program": "our DFT code", "energy_above_hull_meV_per_atom": 189, "magnetic_order": "none"}, "notes_on_the_results": {"notes": ["The supercell has 100 atoms, and its images lie 10.3 Å apart. In that cell, at one mean-value k-point, away from Γ, VASP relaxed five starting distortions with PBEsol, in which none bound the hole, and then the likeliest of them with r²SCAN+rVV10. In r²SCAN+rVV10, at that k-point, the undistorted cell's highest filled orbital is 69% on Cu and 29% on I, counting only what lies within spheres about the atoms.", "No self-trapped hole was found. From the likeliest starting structure it spread too far to count as localised in both functionals, even when the forces that it exerts on the atoms were artificially increased. So the trapping energy is given as 0. A large polaron, wider than the cell, isn't ruled out.", "The remaining notes are on the crystal's structure and ground state.", "Its volume ends 6% smaller than in the measured structure from which it began. The calculation leaves out thermal and zero-point expansion.", "Another structure of this formula, a measured one (COD 7217320) in space group Pcca, lies 5 meV per atom below the crystal."]}, "run_times": {"this_property": ["Our DFT code, r²SCAN single point (20 atoms, 48 k-points): 27 s on 4 vCPUs (Intel Xeon).", "Our DFT code, r²SCAN single point (20 atoms, 168 k-points): 22 s on 16 vCPUs (Intel Xeon).", "Our DFT code, r²SCAN single point with band energies, 3 runs (20 atoms, 48 k-points): from 8 s (bands at 30 k-points) to 12 s (bands at 170 k-points) on 16 vCPUs (Intel Xeon), summing to 31 s.", "Our DFT code, r²SCAN DFPT Γ-point phonons, permittivity and Born charges with their ground state (20 atoms, 112 k-points, further k-points of its own for the field's response): 2.0 min on 16 vCPUs (Intel Xeon)."]}}